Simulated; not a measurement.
{"formula": "La4Sb2Te", "space_group": "I-42d", "property": "Mössbauer parameters", "of": {"nucleus": "121Sb"}, "method": {"name": "r²SCAN+rVV10", "program": "dft", "known_error": "In our tests its isomer shifts missed 16 measured ones by 0.5 mm/s on average, and its quadrupole couplings missed 83 measured ones of various elements, three of them Sb's, by 10% in the median."}, "notes": ["The parameters are for atoms at rest. Velocities are for the γ ray of 37.13 keV. The coupling is eQVzz, for the ground level's tabulated quadrupole moment Q of −543 mb (Stone, IAEA, INDC(NDS)-0833, 2021).", "The isomer shift is against InSb, from the density at the nucleus by a straight line that is fitted to the measured shifts of 16 sites. In our tests that line put InSb itself at +0.47 mm/s, and not at zero. How well it ranks similar crystals hasn't been tested.", "Spin–orbit coupling is left out, which can move the gradients at and beside Sb and Te. In our tests it moved some heavy elements' by next to nothing, and Bi's in Bi₂Se₃ by over half."], "values": {"sites": {"Sb": {"isomer_shift_mm_per_s": 1.36, "quadrupole_coupling_mm_per_s": -2.43, "Vzz_1e21_V_per_m2": 5.54, "asymmetry": 0.33, "Vzz_axis": "at right angles to c"}}}, "structure": {"cell": {"a": 9.628, "c": 9.681}, "sites": [["La", "16e", 0.073, 0.1793, 0.3057], ["Sb", "8d", 0.3754, 0.25, 0.125], ["Te", "4a", 0, 0, 0]], "relaxed_in": "r²SCAN+rVV10", "starting_structure": "a calculated one from the Alexandria database"}, "ground_state": {"method": "r²SCAN+rVV10", "program": "dft", "energy_above_hull_meV_per_atom": 36, "magnetic_order": "none"}, "notes_on_the_results": {"notes": ["By Löwdin's projections, Sb's valence shell holds 1.50 s and 3.77 p electrons, of which the p orbital along the axis of Vzz holds 1.26 electrons, and the two across it 1.26 each on average. These counts move charge from anions to cations, so they compare only between sites with like neighbours, and to about 0.03 electron. In our tests an imbalance of under 0.2 electron followed the gradient poorly. In a few test crystals an s electron was worth about −19 mm/s of shift, and a p electron +1."]}, "run_times": {"this_property": ["r²SCAN+rVV10 single point with electric field gradients, 2 runs (14 atoms): 23 s (192 k-points) and 29 s (8×8×8 k-mesh) on 16 vCPUs (AMD EPYC).", "r²SCAN+rVV10 single point (14 atoms, 192 k-points): 24 s on 16 vCPUs (AMD EPYC).", "Together these used 20 vCPU-minutes."]}}